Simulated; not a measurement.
{"formula": "Zn2Sn2As3P", "space_group": "C2", "property": "Mössbauer parameters", "of": {"nucleus": "119Sn"}, "method": {"name": "r²SCAN+rVV10", "program": "dft", "known_error": "In our tests its isomer shifts missed 27 measured ones by 0.12 mm/s on average, and its splittings were typically a quarter off, and too large for tin(II)."}, "notes": ["The parameters are for atoms at rest. The splitting has the sign of eQVzz, for the excited nucleus's tabulated quadrupole moment Q of −132 mb (Stone, IAEA, INDC(NDS)-0833, 2021).", "The isomer shift is against CaSnO₃ or SnO₂, from the density at the nucleus by a straight line that is fitted to measured shifts. How well it ranks similar crystals hasn't been tested.", "Spin–orbit coupling is left out, which can move the gradients at and beside Sn. In our tests it moved some heavy elements' by next to nothing, and Bi's in Bi₂Se₃ by over half."], "caution": "The crystal's structure or ground state is in some doubt; see the notes after the results.", "values": {"sites": {"Sn": {"isomer_shift_mm_per_s": 1.75, "quadrupole_splitting_mm_per_s": 0.07, "Vzz_1e21_V_per_m2": -0.86, "asymmetry": 0.1, "Vzz_axis": "at 82° to its shortest bond (to P)"}}}, "structure": {"cell": {"a": 12.963, "b": 5.793, "c": 5.776, "beta": 116.41}, "sites": [["Zn", "4c", 0.1207, 0, 0.8608], ["Sn", "4c", 0.1243, 0.4877, 0.3778], ["As", "2a", 0, 0.7659, 0], ["As", "4c", 0.25, 0.7416, 0.7769], ["P", "2b", 0, 0.2249, 0.5]], "relaxed_in": "r²SCAN+rVV10", "starting_structure": "a calculated one from the Open Quantum Materials Database"}, "ground_state": {"method": "r²SCAN+rVV10", "program": "dft", "energy_above_hull_meV_per_atom": 2, "magnetic_order": "none"}, "notes_on_the_results": {"notes": ["By Löwdin's projections, Sn's valence shell holds 1.29 s and 2.22 p electrons, of which the p orbital along the axis of Vzz holds 0.74 electrons, and the two across it 0.74 each on average. These counts move charge from anions to cations, so they compare only between sites with like neighbours, and to about 0.03 electron. So small an imbalance says little about the gradient. In a few test crystals an s electron was worth about +3.6 mm/s of shift, and a p electron −0.4.", "The remaining notes are on the crystal's structure and ground state.", "At its size, the gap in r²SCAN+rVV10 is typically 20 to 40% too narrow, by our tests, and can be under half the real one."]}, "run_times": {"this_property": ["r²SCAN+rVV10 single point with electric field gradients (8 atoms, 200 k-points): 25 s on 4 vCPUs (Intel Xeon).", "r²SCAN+rVV10 single point (8 atoms, 200 k-points): 43 s on 4 vCPUs (Intel Xeon).", "Together these used 4.5 vCPU-minutes."]}}